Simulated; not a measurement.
{"formula": "Pd4GaAs", "space_group": "Pnma", "property": "relaxed structure and formation energy", "method": {"name": "r²SCAN", "program": "dft", "known_error": "On alloys and other crystals with few anions or none in our tests, it missed measured formation enthalpies by 0.05 eV per atom and volumes by 1.5% on average. Its competing phases and elements may have used any of our builds. Put on one zero, their energies agreed within 0.13 meV per atom in nine of ten, but about one magnetic run in fifty ended in another state."}, "notes": ["The hull is built from a list of measured and predicted phases of these elements, in the same method. Most of those were relaxed by a learned potential and then loosely by DFT, which in a few left the potential's cell as it was.", "In our tests the cohesive energies of 22 transition metals missed by 0.4 eV per atom on average, and a compound carries its elements' errors in proportion.", "The states at the Fermi level are averaged over about 0.1 eV.", "A label such as Pd1 counts that element's sites, in the structure's order."], "structure": {"cell": {"a": 6.67, "b": 3.489, "c": 15.673}, "sites": [["Pd", "4c", 0.0237, 0.25, 0.0693], ["Pd", "4c", 0.0448, 0.25, 0.7866], ["Pd", "4c", 0.1306, 0.25, 0.559], ["Pd", "4c", 0.1236, 0.25, 0.3401], ["Ga", "4c", 0.2586, 0.25, 0.1912], ["As", "4c", 0.2503, 0.25, 0.9398]], "relaxed_in": "r²SCAN", "before_relaxation": {"source": "a calculated one from the Alexandria database", "space_group": "Pnma", "cell": {"a": 6.807, "b": 3.427, "c": 16}, "sites": [["Pd", "4c", 0.0275, 0.25, 0.0694], ["Pd", "4c", 0.0414, 0.25, 0.7873], ["Pd", "4c", 0.1263, 0.25, 0.5591], ["Pd", "4c", 0.1272, 0.25, 0.3392], ["Ga", "4c", 0.2626, 0.25, 0.1907], ["As", "4c", 0.2497, 0.25, 0.9407]]}}, "values": {"formation_energy_eV_per_atom": -0.523, "energy_above_hull_meV_per_atom": 8, "cohesive_energy_eV_per_atom": 4.21, "band_gap_eV": 0.0, "states_at_fermi_level_per_eV_per_atom": 0.22, "unenhanced_sommerfeld_coefficient_mJ_per_K2_per_mol_of_atoms": 0.51, "density_g_per_cm3": 10.39, "volume_Å3_per_atom": 15.2, "magnetic_order": "none", "dimensions_of_bonding": 3, "is_polar": false, "nearest_neighbours_Å": {"Pd–Ga": 2.47, "Pd–As": 2.49}, "neighbours": {"Pd1": "1 Ga at 2.47 Å, 3 As at 2.53 Å and 7 Pd at 2.80 to 3.02 Å", "Pd2": "4 Ga (2 at 2.65 and 2 at 2.69 Å), 1 As at 2.77 Å and 6 Pd (2 at 2.87, 2 at 2.89 and 2 at 2.94 Å)", "Pd3": "3 As (1 at 2.54 and 2 at 2.68 Å), 2 Ga at 2.81 Å and 6 Pd (4 at 2.90 and 2 at 3.08 Å)", "Pd4": "2 Ga at 2.48 and 2.50 Å, 2 As at 2.49 Å and 7 Pd at 2.87 to 3.02 Å", "Ga": "9 Pd at 2.47 to 2.81 Å", "As": "9 Pd at 2.49 to 2.77 Å"}, "shortest_distances_of_other_pairs_Å": {"Ga–Ga": 3.49}, "lowest_mixture_of_other_formulas": [{"formula": "Pd5GaAs", "space_group": "P4/mmm", "share_of_atoms": 0.5, "formation_energy_eV_per_atom": -0.504, "structure_is_from": "the Materials Project"}, {"formula": "Pd6Ga2As", "space_group": "P-62m", "share_of_atoms": 0.429, "formation_energy_eV_per_atom": -0.561, "structure_is_from": "Alexandria"}, {"formula": "PdAs2", "space_group": "Pa-3", "share_of_atoms": 0.071, "formation_energy_eV_per_atom": -0.345, "structure_is_from": "the Materials Project"}], "energy_above_that_mixture_meV_per_atom": -6}, "notes_on_the_results": {"notes": ["DFT reaches this structure both by itself and after a learned potential has taken the relaxation's first steps. No distortion of lower symmetry was looked for, except any that an order of spins or orbitals brings, so the crystal may be unstable against one.", "Through their 3 As, Pd1 and Pd3 each share edges with 4 Pd, and corners with 16 Pd (Pd–As–Pd 66 to 143°). Through its 1 As, Pd2 shares corners with 8 Pd (Pd–As–Pd 66 to 139°). Through its 2 As, Pd4 shares edges with 2 Pd, and corners with 12 Pd (Pd–As–Pd 68 to 143°). That count leaves out Ga.", "The formation energy is relative to fcc Pd (ferromagnetic in r²SCAN, unlike the real metal; the moments lower that metal by about 10 meV per Pd atom), α-Ga and black As (not its usual form).", "The crystal lies 8 meV per atom above another structure of this formula, one built by analogy with a form of Pd₄SiAs, in space group Pnma too but with its atoms arranged differently. That structure has a formation energy of −0.532 eV per atom and 15.2 Å³ per atom, and is listed with 24 atoms in its primitive cell. On its own mesh of k-points, that structure's gap is zero in r²SCAN.", "No lower state came from starting with parallel spins."]}, "run_times": {"relaxation_and_ground_state": ["The learned potential PET-MAD, first guess at the structure, which DFT may not use (24 atoms): 15 s on 4 vCPUs (AMD EPYC).", "r²SCAN single point, 3 runs (24 atoms): from 53 s to 1.7 min (both of those: 30 k-points, spin-polarised) on 4 vCPUs (Intel Xeon), summing to 3.6 min.", "r²SCAN single point, 3 runs (24 atoms): from 26 s (100 k-points, spin-polarised, light settings) to 56 s (288 k-points) on 16 vCPUs (Intel Xeon), summing to 1.8 min.", "r²SCAN relaxation, 4 runs (24 atoms): from 42 s (108 k-points, 5 steps) to 90 s (288 k-points, 5 steps) on 16 vCPUs (Intel Xeon), summing to 3.7 min.", "r²SCAN single point with band energies (24 atoms, 140 k-points, bands at 142 k-points): 97 s on 16 vCPUs (Intel Xeon).", "Together these used 2.2 vCPU-hours."]}}